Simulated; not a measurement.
{"formula": "YMg4Rh5", "space_group": "P4/mmm", "property": "plasma frequency and Fermi velocity", "method": {"name": "r²SCAN", "program": "The DFT code and BoltzTraP2 26.3.1", "known_error": "In our tests on 28 metals, its plasma frequencies missed the measured ones by 13% in the median and were mostly too high, most of all in the magnets Fe and FeSn, at 1.7 and 2.6 times the measured."}, "notes": ["BoltzTraP2 interpolated the bands from 840 irreducible k-points. The sums over the Fermi surface are at 300 K, without spin–orbit coupling. The plasma frequency is Drude's, unscreened. All electrons are taken to have one mean free path λ, which isn't calculated. Correlations that make electrons heavier are left out."], "values": {"plasma_frequency_eV": 5.73, "rms_fermi_velocity_1e5_m_per_s": 6.74, "resistivity_times_mean_free_path_1e-16_ohm_m2": 10.6, "lowest_plasma_frequency_eV": 4.66, "highest_plasma_frequency_eV": 6.19, "resistivity_times_mean_free_path_along_best_axis_1e-16_ohm_m2": 9.01, "resistivity_times_mean_free_path_along_worst_axis_1e-16_ohm_m2": 16.1}, "structure": {"cell": {"a": 3.189, "c": 15.527}, "sites": [["Y", "1a", 0, 0, 0], ["Mg", "2g", 0, 0, 0.2126], ["Mg", "2g", 0, 0, 0.4037], ["Rh", "1d", 0.5, 0.5, 0.5], ["Rh", "2h", 0.5, 0.5, 0.1131], ["Rh", "2h", 0.5, 0.5, 0.3065]], "relaxed_in": "r²SCAN", "starting_structure": "a calculated one from the Alexandria database"}, "ground_state": {"method": "r²SCAN", "program": "dft", "energy_above_hull_meV_per_atom": 30, "magnetic_order": "none"}, "notes_on_the_results": {"notes": ["The plasma frequency is 6.19 eV in the ab plane and 4.66 along c, with a root mean square of 5.73. On their own k-mesh, these sums have 0.44 states per eV and atom at the Fermi level.", "The resistivity times λ is 9.01 × 10⁻¹⁶ Ω m² in the ab plane and 16.1 along c, with a harmonic mean of 10.6."]}, "run_times": {"this_property": ["r²SCAN single point with band energies (10 atoms, 288 k-points, bands at 63 k-points): 16 s on 4 vCPUs (AMD EPYC).", "r²SCAN single point with band energies, 6 runs (10 atoms, 288 k-points): from 10 s (bands at 144 k-points) to 21 s (bands at 840 k-points) on 16 vCPUs (AMD EPYC), summing to 87 s.", "BoltzTraP2, band interpolation and Boltzmann transport, 4 runs (10 atoms, 12 bands): from 16 s (63 irreducible k-points) to 22 s (840 irreducible k-points) on 4 vCPUs (AMD EPYC), summing to 73 s.", "Together these used 29 vCPU-minutes."]}}